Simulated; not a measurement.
{"formula": "Sm4GaSbS9", "space_group": "Aea2", "property": "relaxed structure and ground state", "method": {"name": "PBEsol", "program": "our DFT code", "in_general": "The crystal is relaxed with density functional theory in our DFT code, a plane-wave PAW code, using PBEsol, a GGA functional, with spin. DFT starts from a learned potential's guess (PET-MAD or PET-OMat) where that lies near the starting structure, and from the starting structure too where the guess goes far. A few collinear magnetic orders are tried wherever a moment survives, and the relaxation keeps the starting symmetry unless such an order lowers it. All this is at 0 K, for perfectly ordered crystals, without zero-point energy, spin–orbit coupling, a Hubbard U or long-range dispersion forces.", "caveats": ["Sm's empty 4f level may really lie below the conduction band, and narrow the gap.", "Holding 4f in the core can leave false steps in formation energy against La and Lu, which keep it in the valence. We haven't measured them in PBEsol. A frozen 4f shell overstates the lanthanides' contraction. In our r²SCAN tests against measured cells, insulators' volumes were typically 2% too large with Pr or Nd and 1 to 2% too small with Dy to Tm, against 0.5% too large with Y, La or Lu.", "Our PAW files hold the 4f electrons of Sm in the core, as those of a trivalent ion, so its 4f moments and levels are left out unless a method treats that shell by name."]}, "notes": ["Sm is calculated as trivalent, with its 4f electrons held in the core, so their moment and levels are left out. Its PAW file is pslibrary's, regenerated by Quantum ESPRESSO 7.5's atomic code with an added f projector that was set by agreement with VASP.", "Holding 4f in the core can leave false steps in formation energy against La and Lu, which keep it in the valence. We haven't measured them in PBEsol. A frozen 4f shell overstates the lanthanides' contraction. In our r²SCAN tests against measured cells, insulators' volumes were typically 2% too large with Pr or Nd and 1 to 2% too small with Dy to Tm, against 0.5% too large with Y, La or Lu. Sm's empty 4f level may really lie below the conduction band, and narrow the gap."], "values": {"volume_Å3_per_atom": 22.07, "density_g_per_cm3": 5.43, "formation_energy_eV_per_atom": -1.601, "band_gap_eV": 2.07, "least_direct_gap_eV": 2.11, "magnetic_order_without_4f_moments": "none"}, "structure": {"cell": {"a": 13.543, "b": 13.826, "c": 14.142}, "sites": [["Sm", "8b", 0.1017, 0.1742, 0], ["Sm", "8b", 0.1037, 0.1097, 0.4493], ["Sm", "8b", 0.1816, 0.1664, 0.7184], ["Sm", "8b", 0.1837, 0.3914, 0.491], ["Ga", "8b", 0.0926, 0.3952, 0.2285], ["Sb", "8b", 0.1122, 0.4169, 0.7626], ["S", "4a", 0, 0, 0.0065], ["S", "4a", 0, 0, 0.6365], ["S", "8b", 0.0062, 0.1974, 0.8224], ["S", "8b", 0.067, 0.2525, 0.5775], ["S", "8b", 0.0813, 0.0929, 0.2516], ["S", "8b", 0.1007, 0.4068, 0.937], ["S", "8b", 0.1912, 0.303, 0.1328], ["S", "8b", 0.1997, 0.4882, 0.3156], ["S", "8b", 0.2444, 0.2349, 0.3842], ["S", "8b", 0.2479, 0.0576, 0.0716]], "relaxed_in": "PBEsol", "starting_structure": "a measured one from the Crystallography Open Database", "before_relaxation": {"space_group": "Aea2", "cell": {"a": 13.64, "b": 13.983, "c": 14.166}, "sites": [["Sm", "8b", 0.101, 0.1722, 0], ["Sm", "8b", 0.1038, 0.1119, 0.4441], ["Sm", "8b", 0.1811, 0.1655, 0.7157], ["Sm", "8b", 0.1855, 0.391, 0.4881], ["Ga", "8b", 0.0925, 0.395, 0.2263], ["Sb", "8b", 0.1131, 0.421, 0.7585], ["S", "4a", 0, 0, 0.0058], ["S", "4a", 0, 0, 0.6374], ["S", "8b", 0.0054, 0.195, 0.8206], ["S", "8b", 0.068, 0.2527, 0.5737], ["S", "8b", 0.0819, 0.0933, 0.2454], ["S", "8b", 0.0998, 0.4109, 0.9306], ["S", "8b", 0.1901, 0.3033, 0.1315], ["S", "8b", 0.1982, 0.4878, 0.3125], ["S", "8b", 0.2464, 0.2344, 0.3826], ["S", "8b", 0.2498, 0.0571, 0.0682]]}}, "measured": ["Measured at an unlisted temperature: a = 13.640 Å, b = 13.983 Å and c = 14.166 Å (Chen et al., Journal of the American Chemical Society, 2011; COD 4105840). The relaxed volume is 2.0% smaller. In the measured cell, the relaxed fractional coordinates put every atom within 0.08 Å of its measured place."], "notes_on_the_results": {"notes": ["Relaxed Sm₄GaSbS₉: space group Aea2, 60 atoms in the primitive cell, 22.07 Å³ per atom, 5.43 g/cm³", "Neighbours: Sm1 has 7 S (6 at 2.73 to 2.86 and 1 at 3.34 Å) [1 more S at 3.74 Å]. Sm2 and Sm3 have 8 S (6 at 2.72 to 2.83 and 2 at 3.36 to 3.56 Å) [more S from 3.67 Å]. Sm4 has 8 S (7 at 2.71 to 3.03 and 1 at 3.72 Å). Ga has 4 S at 2.28 to 2.32 Å [GaS₄ tetrahedron, angles 105 to 112°]. Sb has 4 S at 2.47 to 2.83 Å [SbS₄, all to one side, with angles of 79 to 158°]. S1 has 4 Sm (2 at 2.78 and 2 at 2.91 Å). S2 has 2 Ga at 2.32 Å (112° apart) and 4 Sm (2 at 3.36 and 2 at 3.56 Å). S3 has 1 Ga at 2.28 Å and 4 Sm (2 at 2.83 to 2.84 and 2 at 3.54 to 3.72 Å). S4, S9 and S10 have 4 Sm at 2.71 to 2.79 Å. S5 has 2 Sb at 2.47 and 2.63 Å and 2 Sm at 2.82 and 3.40 Å. S6 has 1 Sb at 2.48 Å and 4 Sm at 2.78 to 3.34 Å. S7 has 1 Ga at 2.29 Å and 3 Sm (1 at 2.83, 1 at 2.86 and 1 at 2.90 Å). S8 has 1 Ga at 2.30 Å, 2 Sm at 2.83 Å and 1 Sb at 2.83 Å. The shortest Sm–Sb distance is 3.64 Å, Sb–Sb 3.81 Å, Sm–Ga 3.81 Å, Ga–Ga 3.83 Å and Sm–Sm 3.97 Å.", "Formation energy: −1.601 eV per atom, from rhombohedral Sm (space group R-3m), α-Ga (space group Cmce), rhombohedral Sb (space group R-3m) and orthorhombic S₈ (space group Fddd).", "Magnetism: no moments survive from a start with parallel spins. Sm's 4f moment is left out, since its 4f electrons are held in the core.", "Band gap (PBEsol): 2.07 eV, indirect, from a point near k = (0.34, 0, 0.05) to the zone-boundary point k = (0, 0, 1). The least direct gap is 2.11 eV, at a point near k = (0.25, 0, 0.04). Here k is in the reciprocal axes of the conventional cell."]}, "run_times": {"this_calculation": ["The learned potential PET-OMat, first guess at the structure, which DFT may not use (60 atoms): 10 s on 4 vCPUs (AMD EPYC).", "Our DFT code, PBEsol single point, 2 runs (60 atoms): 44 s (8 k-points, spin-polarised) and 48 s (32 k-points) on 16 vCPUs (AMD EPYC).", "Our DFT code, PBEsol relaxation (60 atoms, 8 k-points, 10 steps): 7.9 min on 16 vCPUs (Intel Xeon).", "Our DFT code, PBEsol single point with band energies, 4 runs (60 atoms, 8 k-points): from 1.9 min (bands at 8 k-points) to 4.8 min (bands at 27 k-points) on 16 vCPUs, summing to 14 min.", "Together these used 6.1 vCPU-hours."]}}